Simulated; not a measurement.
{"formula": "Ba2Pt3O8", "space_group": "R-3m", "property": "effective masses", "method": {"name": "r²SCAN without spin–orbit coupling or phonons, as the bare bands' conductivity masses, averaged over each edge's carriers at 300 K", "program": "The DFT code and BoltzTraP2 26.3.1"}, "notes": ["A carrier's mass is the harmonic mean over directions.", "The distance to the next band is the least at one k-point, among the states within 0.1 eV of the edge.", "Spin–orbit coupling on its heavy atoms can change the masses markedly.", "Coordinates of k are in the reciprocal axes of the conventional cell."], "caution": "Some of these results are doubtful; see the notes after them.", "values": {"electron_mass_mₑ": 2.5, "electron_masses_by_direction_mₑ": {"in the ab plane": 2.6, "along c": 2.4}, "electron_density_of_states_mass_mₑ": 8.6, "effective_density_of_conduction_states_at_300_K_per_cm3": 6.3e+20, "conduction_bottom_at": "near k = (0.15, 0.24, 0.02)", "distance_to_the_next_conduction_band_eV": 0.48, "hole_mass_mₑ": 1.6, "hole_masses_by_direction_mₑ": {"in the ab plane": 2.2, "along c": 1.0}, "hole_density_of_states_mass_mₑ": 1.7, "effective_density_of_valence_states_at_300_K_per_cm3": 5.5e+19, "valence_top_at": "Γ", "distance_to_the_next_valence_band_eV": 1.11}, "structure": {"cell": {"a": 6.393, "c": 17.169}, "sites": [["Ba", "6c", 0, 0, 0.3576], ["Pt", "9d", 0.5, 0, 0.5], ["O", "6c", 0, 0, 0.112], ["O", "18h", 0.1458, 0.8542, 0.2274]], "relaxed_in": "r²SCAN", "starting_structure": "a calculated one, made by putting other elements into a structure from the Materials Project or the Crystallography Open Database and relaxing it with the learned potential PET-OMat"}, "ground_state": {"method": "r²SCAN", "program": "dft", "energy_above_hull_meV_per_atom": 60, "magnetic_order": "none"}, "notes_on_the_results": {"notes": ["The gap of these bands, 0.56 eV, is well under HSE06's with spin–orbit coupling, 2.07, so their edges may be other states than the real ones, or have other shapes.", "The remaining notes are on the crystal's structure and ground state.", "Another structure of this formula, one from Alexandria in space group C2/m, lies 25 meV per atom below the crystal.", "In our tests on compounds of Rh, Ir, Pd, Pt or Au with oxygen or a halogen, so narrow a gap in r²SCAN was typically 45 to 65% narrower than HSE06's, which may itself be too wide."], "on_the_method": {"known_error": "These bands' gap is far from HSE06's, which our tests don't cover, and a light band's mass can then be off by a factor of two or more."}}, "run_times": {"this_property": ["r²SCAN single point with band energies, 2 runs (13 atoms, 5×5×5 k-mesh): 8 s (bands at 1 k-point) and 13 s (bands at 40 k-points) on 4 vCPUs (AMD EPYC).", "r²SCAN single point with band energies, 4 runs (13 atoms, 5×5×5 k-mesh): from 10 s (bands at 264 k-points) to 18 s (bands at 320 k-points) on 16 vCPUs (AMD EPYC), summing to 55 s.", "BoltzTraP2, band interpolation and Boltzmann transport (13 atoms, 3 bands, 494 irreducible k-points): 5 s on 4 vCPUs (AMD EPYC).", "Together these used 16 vCPU-minutes."]}}